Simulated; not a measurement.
{"formula": "AgIrF7", "space_group": "Pnma", "property": "refractive index and optical absorption", "method": {"name": "r²SCAN by independent particles, moved to HSE06's gap, without excitons, local fields, phonons or spin–orbit coupling", "program": "dft", "known_error": "We have no test on magnets, and in our tests on 54 other crystals with direct gaps over 1.2 eV, it missed the refractive index measured below the gap by 3% on average."}, "notes": ["Spin–orbit coupling, which is left out, may change the gap and this spectrum.", "The onsets share the error of HSE06's gap. In our one test on a magnet of a 4d or 5d metal HSE06's gap was about 2 eV wider than the measured one, and in 44 magnetic insulators of 3d metals it missed by 0.7 eV on average.", "Coordinates of k are in the reciprocal axes of the conventional cell.", "The remaining notes are on the crystal's structure and ground state.", "The magnetic orders were compared without spin–orbit coupling, which is strong on Ir, and can change which is lowest.", "r²SCAN can choose the wrong magnetic order, or give one to a crystal that really has none."], "caution": "Some of these results are doubtful; see the notes after them.", "values": {"refractive_index_at_long_wavelengths": 2.23, "electronic_permittivity": 5.05, "refractive_index_at_589_nm": 2.98, "refractive_index_at_589_nm_by_polarisation": {"along a": 6.08, "along b": 1.7, "along c": 1.17}, "birefringence_at_long_wavelengths": 0.661, "birefringence_at_589_nm": 4.914, "abbe_number": null, "onset_of_direct_absorption_at_1_per_μm_eV": 1.57, "onset_above_band_gap_eV": 0.01, "onset_of_direct_absorption_at_10_per_μm_eV": 1.66, "direct_absorption_at_589_nm_per_μm": 36, "efficiency_of_an_ideal_solar_cell_0.5_μm_thick_by_direct_absorption_percent": 30.7}, "structure": {"cell": {"a": 7.891, "b": 7.078, "c": 10.388}, "sites": [["Ag", "4c", 0.1497, 0.25, 0.245], ["Ir", "4c", 0.3057, 0.25, 0.5587], ["F", "4c", 0.0209, 0.25, 0.0154], ["F", "4c", 0.0945, 0.25, 0.6317], ["F", "4c", 0.4012, 0.25, 0.2039], ["F", "8d", 0.119, 0.5657, 0.1793], ["F", "8d", 0.2352, 0.0674, 0.4365]], "relaxed_in": "r²SCAN", "starting_structure": "a calculated one from the Open Quantum Materials Database"}, "ground_state": {"method": "r²SCAN", "program": "dft", "energy_above_hull_meV_per_atom": 7, "magnetic_order": "antiferromagnetic"}, "notes_on_the_results": {"notes": ["Every transition is moved up by 1.37 eV, which makes the least direct gap 1.57 eV, as in HSE06. That is also its band gap, to within 0.02 eV.", "The transition across r²SCAN's least direct gap, at the zone-boundary point k = (0.5, 0, 0), is weak: its Kane energy 2|p|²/m is 0.16 eV, as a mean over polarisations (0.00 along a, 0.00 along b and 0.49 along c). No transition at that point up to 3.0 eV higher has a mean Kane energy of 1 eV. But absorption is strong just above that gap, so the transition across the least direct gap doesn't describe the edge.", "The polarisations' onsets lie close together: their spread, from where one reaches 1 per μm to where all do, is 0.07 eV.", "Up to 9 eV, the mean ε₂, smoothed by 0.1 eV, has peaks of 11 at 2.1 eV, 1.3 at 3.5 eV, 3.9 at 5.5 eV and 1.6 at 6.8 eV.", "Light of 589 nm lies above the direct gap, so the index there is the real part of a complex one, which we haven't tested and which can change fast with the wavelength. The mean index doesn't rise from 656 nm to 486, where it is 3.38 and 0.96, so it has no Abbe number.", "The mean indices, the absorption, its onsets and the efficiency are from n and k averaged over the three principal polarisations, whose permittivities are the eigenvalues of the complex tensor. The electronic permittivity is the mean of those eigenvalues in the static limit, and so needn't be the mean index squared. At 589 nm the three polarisations have indices of 1.17, 1.70 and 6.08, and coefficients 4πk/λ of 55, 23 and 32 per μm. Where the polarisations differ much, a real film or powder can be far from their mean, depending on its grains' size and orientation. Strong transitions at lower photon energies push at least one polarisation's ε₁ near or below zero there. Local fields and those transitions' lifetimes would move and weaken that resonance, so the values at this wavelength are only rough.", "Sunlight (AM1.5G) offers 27.1 mA/cm² above the band gap of 1.56 eV, of which a film 500 nm thick on a mirror, with no reflection at its front, absorbs 26.5. With only the radiative loss of a perfect absorber with that gap, a film's efficiency would be 30.7%. That is as uncertain as the absorption near the edge.", "The shift exceeds the gap that it corrects, so the strength of the absorption near the edge is uncertain. Where that absorption is strong, the index is uncertain too, even at long wavelengths. In a magnet one shift for all transitions is crude, and those within an ion's own shell, which colour many such crystals, are missing. If p, d or f levels of Ir form a band edge, spin–orbit coupling mixes them, which can brighten a weak or forbidden transition, though not one that parity forbids.", "The remaining notes are on the crystal's structure and ground state.", "The crystal's relaxation moved far from the starting structure.", "The ground state's band edges weren't searched for again with spin–orbit coupling, so its gap with that may be too wide.", "Without a U, the gap in r²SCAN of a compound with moments on an open d shell can be several times too narrow."]}, "run_times": {"this_property": ["HSE06 single point with band energies (36 atoms, 18 k-points, bands at 8 k-points, spin-polarised): 3.1 min on 32 vCPUs (Intel Xeon).", "r²SCAN single point with independent-particle optics (36 atoms, 72 k-points, 36-point k-mesh for the optics, 309 bands, k·p interpolation between the k-points, spin-polarised): 3.9 min on 16 vCPUs (AMD EPYC).", "r²SCAN single point with independent-particle optics (36 atoms, 72 k-points, 1 k-point for the optics, 62 empty bands, spin-polarised): 89 s on 16 vCPUs (AMD EPYC).", "Together these used 3.1 vCPU-hours."]}}